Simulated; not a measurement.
{"formula": "V4O5F7", "space_group": "P1", "property": "altermagnetism and spin splitting", "method": {"name": "r²SCAN+U (U = 1 eV on V)", "program": "dft", "known_error": "Its classing of a given order agreed with a second analysis for all 137 antiferromagnets in our tests, so it is as sure as the calculated order and structure."}, "notes": ["These values belong to the calculated collinear order, which may well not be the real one, and another order would have others.", "The remaining notes are on the crystal's structure and ground state.", "In our tests on five chlorides and bromides, the gap in r²SCAN with a U was up to 1.5 eV too narrow. We have tested no fluoride, whose gap may be several eV too narrow.", "r²SCAN+U can choose the wrong magnetic order, or give one to a crystal that really has none.", "A U can give moments to a compound with one d electron that really has none, as it does the metal SrVO₃, and VO₂, whose ions really pair."], "caution": "The crystal's structure or ground state is in some doubt; see the notes after the results.", "structure": {"cell": {"a": 5.134, "b": 5.271, "c": 7.345, "alpha": 90.39, "beta": 90.31, "gamma": 90.04}, "sites": [["V", "1a", 0, 0, 0], ["V", "1a", 0.0198, 0.0082, 0.4866], ["V", "1a", 0.4593, 0.4995, 0.9986], ["V", "1a", 0.523, 0.4978, 0.5003], ["O", "1a", 0.0595, 0.9887, 0.2635], ["O", "1a", 0.1913, 0.2535, 0.5463], ["O", "1a", 0.2652, 0.7418, 0.9648], ["O", "1a", 0.1945, 0.2419, 0.9655], ["O", "1a", 0.7685, 0.6791, 0.4662], ["F", "1a", 0.2681, 0.76, 0.5583], ["F", "1a", 0.3872, 0.4812, 0.2571], ["F", "1a", 0.5816, 0.4459, 0.7557], ["F", "1a", 0.6893, 0.1711, 0.4623], ["F", "1a", 0.7704, 0.6907, 0.0471], ["F", "1a", 0.6879, 0.1916, 0.0488], ["F", "1a", 0.8903, 0.958, 0.7491]], "relaxed_in": "r²SCAN+U (U = 1 eV on V)", "starting_structure": "a calculated one from the Materials Project"}, "values": {"is_altermagnet": false, "largest_spin_moment_within_a_sphere_μB": 0.78}, "ground_state": {"method": "r²SCAN+U", "program": "dft", "energy_above_hull_meV_per_atom": 13, "magnetic_order": "antiferromagnetic", "kind_of_order_is_decided_in_this_method": false}, "notes_on_the_results": {"notes": ["In the calculated order, spins are parallel out to 3.68 Å, and opposed in all of the V3–V4 pairs at 3.70 Å and in none of the V1–V3 pairs at 3.83 Å. An element's sites are numbered as they come in the structure. The real crystal's pattern can be another.", "It isn't an altermagnet, since a translation takes one spin's atoms to the other's, which makes the two spins' bands the same at every k-point. None of the orders that were searched is one.", "The remaining notes are on the crystal's structure and ground state.", "The crystal's relaxation moved far from the starting structure.", "Another structure of this formula, one from the Materials Project in space group P1 too but with its atoms arranged differently, lies 8 meV per atom below the crystal.", "The magnetic order is undecided, since the lowest states are too close to rank with confidence.", "The gap depends on the order: in r²SCAN+U and on the same k-points, another state, with a net moment of 1.0 μB per formula unit, has a gap that is 0.05 eV narrower."]}}